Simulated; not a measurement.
{"formula": "Fe2Ru3Ir7", "space_group": "Fmmm", "property": "magnetic ground state among collinear orders", "method": {"name": "r²SCAN", "program": "dft", "known_error": "On metals of V to Ni other than oxides and halides in our tests, it told rightly whether a magnet has a net moment or is an antiferromagnet in 82 of 96, made strong magnets' net moments 14% too large on average, and gave moments to 13 of 22 that have no magnetic order. Its competing phases and elements may have used any of our builds. Put on one zero, their energies agreed within 0.13 meV per atom in nine of ten, but about one magnetic run in fifty ended in another state."}, "notes": ["The moments are spins alone, and a site's is that within a sphere whose radius is about 0.4 of its atom's shortest bond.", "A label such as Ru2 counts that element's sites, in the structure's order.", "The values with spin–orbit coupling rest on a further run, with no atom moved and the spins started along c. All the others leave it out.", "r²SCAN puts the magnetic metals Cr, Fe and Co too low in energy beside many of their compounds, so one that has been made can seem unstable, most of all where that element is among its competing phases.", "Plain r²SCAN's moments in the antiferromagnetic metals that we tested were about right where the measured ones are large, but 1 to 2 μB too high where those are about 2 μB or less. Plain r²SCAN also gives moments, small or large, to many metals that have no magnetic order."], "caution": "Some of these results are doubtful; see the notes after them.", "values": {"magnetic_order": "antiferromagnetic", "kind_of_order_is_decided_in_this_method": true, "net_moment_μB_per_formula_unit": 0.0, "site_moments_μB": {"Fe": [3.16, -3.16], "Ru2": [0.04, -0.04], "Ir2": [0.09, -0.09, 0.0], "Ir3": [0.08, -0.08, 0.0]}, "with_spin_orbit": {"sizes_of_spin_moments_μB": {"Fe": 3.15}}, "without_it_on_the_same_k_points": {"sizes_of_spin_moments_μB": {"Fe": 3.16}}, "list_of_orders": [{"order": "the ground state's order (spins opposed in half of the Fe–Fe pairs at 3.78 Å, none at 4.64 Å, half at 4.66 Å and all at 5.42 Å)", "energy_meV_per_magnetic_atom": -77}, {"order": "spins opposed in none of the Fe–Fe pairs at 3.78 Å, none at 4.64 Å, none at 4.66 Å and all at 5.42 Å", "energy_meV_per_magnetic_atom": -56}, {"order": "spins opposed in half of the Fe–Fe pairs at 3.78 Å, half at 4.64 Å, half at 4.66 Å and all at 5.42 Å", "energy_meV_per_magnetic_atom": -49}, {"order": "spins opposed in half of the Fe–Fe pairs at 3.78 Å, all at 4.64 Å, half at 4.66 Å and all at 5.42 Å", "energy_meV_per_magnetic_atom": -48}, {"order": "spins opposed in all of the Fe–Fe pairs at 3.78 Å, all at 4.64 Å, none at 4.66 Å and all at 5.42 Å", "energy_meV_per_magnetic_atom": -42}, {"order": "parallel spins", "energy_meV_per_magnetic_atom": 0}]}, "structure": {"cell": {"a": 5.369, "b": 7.614, "c": 16.143}, "sites": [["Fe", "8i", 0, 0, 0.1672], ["Ru", "4a", 0, 0, 0], ["Ru", "8i", 0, 0, 0.3344], ["Ir", "4b", 0, 0, 0.5], ["Ir", "8f", 0.25, 0.25, 0.25], ["Ir", "16j", 0.25, 0.25, 0.0848]], "relaxed_in": "r²SCAN", "starting_structure": "a calculated one from the Alexandria database"}, "ground_state": {"method": "r²SCAN", "program": "dft", "energy_above_hull_meV_per_atom": 44}, "notes_on_the_results": {"notes": ["By their coarse meshes of k-points, the list's energies can be several meV off.", "Spins are opposed in half of the Fe–Fe pairs at 3.79 Å and in 1/3 at 4.66 Å.", "This is the lowest state found from 13 collinear starts. The list's distances and energies, per Fe, are from rougher runs with fewer k-points, on the structure relaxed from parallel spins. With the two compared states relaxed and with the full k-points, this state lies 80 meV per Fe below parallel spins. The list leaves out further states, from −44 up.", "By our own fit to the orders' energies, the couplings compete. So a non-collinear order, which this search leaves out, may be lower."]}}